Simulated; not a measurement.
{"formula": "FrTbZnSe3", "space_group": "Cmcm", "property": "refractive index and optical absorption", "method": {"name": "r²SCAN+rVV10 by independent particles, moved to HSE06's gap, without excitons, local fields, phonons or spin–orbit coupling", "program": "our DFT code", "known_error": "We have no test with 4f electrons held in the core, and in our tests on 54 other crystals with direct gaps over 1.2 eV, it missed the refractive index measured below the gap by 3% on average."}, "notes": ["The 4f electrons of Tb are held in the core, so every transition from or to them is missing, and the real crystal can absorb light below these onsets.", "The onsets share the error of HSE06's gap. In our tests on six semiconductors with 4f electrons in the core, HSE06's gap was narrower than the measured one, mostly an edge of absorption, by 0.35 eV on average and by up to 0.6.", "The remaining notes are on the crystal's structure and ground state.", "Nearly all the compounds of Fr from which the hull is built are copies of like elements' compounds, so a missing competing phase is likelier than usual.", "Tb is calculated as trivalent, with its 4f electrons held in the core, so their moment and levels are left out. Its PAW file is pslibrary's, regenerated with an added f projector that was set by agreement with VASP.", "The gap in r²SCAN+rVV10 is usually too narrow, but the 4f levels that are left out, above all Pr's and Tb's, can really lie inside a wide gap, and make the real one narrower still.", "With spin–orbit coupling a gap in r²SCAN+rVV10 is usually too narrow, so it needn't be nearer the real one than the gap without.", "The ground state's values with spin–orbit coupling are our DFT code's without it, plus the changes that VASP finds in r²SCAN, since our DFT code can't add it with our PAW files that hold 4f electrons in the core."], "caution": "Some of these results are doubtful; see the notes after them.", "structure": {"cell": {"a": 4.143, "b": 16.123, "c": 10.935}, "sites": [["Fr", "4c", 0, 0.2597, 0.25], ["Tb", "4a", 0, 0, 0], ["Zn", "4c", 0, 0.5405, 0.25], ["Se", "4c", 0, 0.9478, 0.25], ["Se", "8f", 0, 0.383, 0.5587]], "relaxed_in": "r²SCAN+rVV10", "starting_structure": "a guess, made by putting other elements into another crystal's structure, with its cell estimated from like compounds, by learned potentials and a fit to DFT's volumes"}, "values": {"refractive_index_at_long_wavelengths": 2.31, "electronic_permittivity": 5.34, "refractive_index_at_589_nm": 2.44, "refractive_index_at_589_nm_by_polarisation": {"along a": 2.48, "along b": 2.35, "along c": 2.49}, "birefringence_at_long_wavelengths": 0.109, "birefringence_at_589_nm": 0.14, "abbe_number": 13, "onset_of_direct_absorption_at_1_per_μm_eV": 3.12, "onset_above_band_gap_eV": 0.14, "onset_of_direct_absorption_at_10_per_μm_eV": 3.65, "direct_absorption_at_589_nm_per_μm": 0, "efficiency_of_an_ideal_solar_cell_0.5_μm_thick_by_direct_absorption_percent": 3.2}, "ground_state": {"method": "r²SCAN+rVV10", "program": "our DFT code", "energy_above_hull_meV_per_atom": 0, "magnetic_order_without_4f_moments": "none"}, "notes_on_the_results": {"notes": ["Every transition is moved up by 0.49 eV, which makes the least direct gap 2.98 eV, as in HSE06. That is also its band gap.", "The transition across r²SCAN+rVV10's least direct gap, at Γ, is weak: its Kane energy 2|p|²/m is 0.22 eV, as a mean over polarisations (0.67 along a, 0.00 along b and 0.00 along c). The first transition at that point whose mean Kane energy is 1 eV or more lies 0.12 eV higher.", "Some polarisation reaches 1 per μm at 3.09 eV, and at 3.21 eV all of them do, a spread of 0.11 eV. By axis, it is first reached at 3.09 eV along a, 3.21 eV along b and 3.14 eV along c.", "Up to 10 eV, the mean ε₂, smoothed by 0.1 eV, has peaks of 7.7 at 4.6 eV, 7.0 at 5.5 eV and 7.2 at 7.5 eV.", "Sunlight (AM1.5G) offers 2.0 mA/cm² above the band gap of 2.98 eV, of which a film 500 nm thick on a mirror, with no reflection at its front, absorbs 1.3. With only the radiative loss of a perfect absorber with that gap, a film's efficiency would be 3.2%.", "Spin–orbit coupling, which is left out, narrows the least direct gap by an estimated 0.12 eV, and may move the onsets by as much.", "The remaining notes are on the crystal's structure and ground state.", "The ground state's band edges weren't searched for again with spin–orbit coupling, so its gap with that may be too wide."]}, "run_times": {"this_property": ["Our DFT code, HSE06 single point with band energies (12 atoms, 24 k-points, bands at 3 k-points): 4.9 min on 32 vCPUs (Intel Xeon).", "Our DFT code, r²SCAN+rVV10 single point with independent-particle optics, 2 runs (12 atoms, 81 k-points): 65 s (1 k-point for the optics, 34 empty bands) and 15 min (74 empty bands, k·p interpolation between the k-points) on 4 vCPUs (Intel Xeon).", "Together these used 3.7 vCPU-hours."]}}